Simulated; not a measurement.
{"formula": "Ba2TiS4", "space_group": "P2_1/c", "property": "band gap under pressure", "method": {"name": "r²SCAN+rVV10, from cells of slightly less and more volume with the shape and atoms relaxed, at 0 K", "program": "dft", "known_error": "In our tests of r²SCAN on nine mostly stiff crystals without moments, the gap's dE/d ln V was on average 1.0 eV from the measured one and its dE/dP 7 meV per GPa, though a soft crystal's error per GPa can be many times that."}, "notes": ["The remaining notes are on the crystal's structure and ground state.", "The gap in r²SCAN+rVV10 is typically 20 to 30% too narrow, by our tests."], "caution": "Some of these results are doubtful; see the notes after them.", "values": {"gap_slope_with_pressure_meV_per_GPa": -11.4, "gap_slope_with_log_volume_eV": 0.43, "least_direct_gap_slope_with_log_volume_eV": 0.4, "hydrostatic_bulk_modulus_GPa": 38.3}, "structure": {"cell": {"a": 8.435, "b": 8.291, "c": 11.982, "beta": 113.19}, "sites": [["Ba", "4e", 0.0426, 0.2106, 0.3517], ["Ba", "4e", 0.4212, 0.1273, 0.1645], ["Ti", "4e", 0.2949, 0.692, 0.9898], ["S", "4e", 0.0934, 0.6152, 0.4375], ["S", "4e", 0.2413, 0.0037, 0.604], ["S", "4e", 0.2769, 0.5969, 0.8104], ["S", "4e", 0.4433, 0.1946, 0.9077]], "relaxed_in": "r²SCAN+rVV10", "starting_structure": "a calculated one from the Open Quantum Materials Database"}, "ground_state": {"method": "r²SCAN+rVV10", "program": "dft", "energy_above_hull_meV_per_atom": 13, "band_gap_eV": 2.48, "magnetic_order": "none"}, "notes_on_the_results": {"notes": ["With 2% less and more volume (steps of 0.02 in ln V), and the shape and atoms relaxed, the pressure changes by +0.81 and −0.72 GPa, which is a bulk modulus of 38.3 GPa. Each 1% of volume changes a by 0.57%, b by 0.21% and c by 0.14%, and the angles too.", "The r²SCAN+rVV10 gap changes by −7 meV when squeezed and by +11 meV when stretched, so dE/d ln V is 0.43 eV and dE/dP is −11.4 meV per GPa.", "The least direct gap changes by −6 meV when squeezed and by +10 meV when stretched, so its dE/d ln V is 0.40 eV and its dE/dP is −10.4 meV per GPa.", "A slope of under 1 eV in the volume is within the method's error, so even its sign is unsure.", "The remaining notes are on the crystal's structure and ground state.", "The crystal lies 13 meV per atom above another structure of this formula, a measured one (COD 1530516) in space group Pnma."]}, "run_times": {"this_property": ["r²SCAN+rVV10 relaxation in a fixed cell, 9 runs (28 atoms, 60 k-points): from 20 s (1 step) to 99 s (5 steps) on 16 vCPUs, summing to 7.7 min.", "r²SCAN+rVV10 single point with band energies, 3 runs (28 atoms, bands at 24 k-points): from 14 s (12 k-points) to 23 s (18 k-points) on 16 vCPUs (Intel Xeon), summing to 53 s.", "Together these used 2.3 vCPU-hours."]}}